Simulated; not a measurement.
{"formula": "Na2S2O3", "space_group": "P2_1/c", "property": "relaxed structure and formation energy", "method": {"name": "r²SCAN", "program": "dft", "known_error": "On oxides and halides in our tests, it missed measured formation enthalpies by 0.07 eV per atom and volumes by 1% on average. Its competing phases and elements may have used any of our builds. Put on one zero, their energies agreed within 0.13 meV per atom in nine of ten, but about one magnetic run in fifty ended in another state."}, "notes": ["A learned potential took the relaxation's first steps, and DFT finished it. No distortion of lower symmetry was looked for, except any that an order of spins or orbitals brings, so the crystal may be unstable against one.", "The hull is built from a list of measured and predicted phases of these elements, in the same method. Most of those were relaxed by a learned potential and then loosely by DFT, which in a few left the potential's cell as it was.", "A label such as Na1 counts that element's sites, in the structure's order.", "The formation energy is relative to bcc Na, orthorhombic S₈ and O₂ molecules.", "The gap in r²SCAN is typically 20 to 30% too narrow, by our tests."], "values": {"formation_energy_eV_per_atom": -1.585, "energy_above_hull_meV_per_atom": 44, "cohesive_energy_eV_per_atom": 3.95, "band_gap_eV": 4.84, "gap_is_direct": false, "least_direct_gap_eV": 4.87, "density_g_per_cm3": 2.41, "volume_Å3_per_atom": 15.54, "magnetic_order": "none", "dimensions_of_bonding": 3, "is_polar": false, "nearest_neighbours_Å": {"S–O": 1.48, "S–S": 2.01, "Na–O": 2.34}, "neighbours": {"Na1": "5 O at 2.35 to 2.58 Å and 3 S (1 at 2.85, 1 at 2.95 and 1 at 2.98 Å) [1 more S at 3.26 Å]", "Na2": "4 O at 2.34 to 2.56 Å and 3 S (1 at 2.85, 1 at 3.04 and 1 at 3.06 Å) [1 more S at 3.27 Å]", "S1": "3 O at 1.48 Å and 1 S at 2.01 Å", "S2": "1 S at 2.01 Å and 4 Na (2 at 2.85, 1 at 2.95 and 1 at 3.04 Å)", "O1, O2 and O3": "1 S at 1.48 Å and 3 Na at 2.34 to 2.58 Å"}, "shortest_distances_of_other_pairs_Å": {"Na–Na": 3.31}, "lowest_mixture_of_other_formulas": [{"formula": "Na2SO4", "space_group": "Fddd", "share_of_atoms": 0.75, "formation_energy_eV_per_atom": -1.969, "structure_is_from": "the Materials Project"}, {"formula": "Na2S5", "space_group": "Pnma", "share_of_atoms": 0.25, "formation_energy_eV_per_atom": -0.61, "structure_is_from": "the Materials Project"}], "energy_above_that_mixture_meV_per_atom": 44}, "measured": ["Measured at an unlisted temperature: a = 8.513 Å, b = 8.158 Å, c = 6.425 Å and β = 97.08° (Zeitschrift für Naturforschung B 34, 957, 1979; COD 7222825). The relaxed volume is 1.7% smaller. In the measured cell, the relaxed fractional coordinates put every atom within 0.06 Å of its measured place.", "Measured: density 2.345 g/cm³.", "Measured: formation enthalpy -1.654 eV/atom (monoclinic, 298 K).", "Measured: formation enthalpy -1117 kJ/mol, or -1.654 eV/atom (monoclinic, 298 K).", "Measured: formation enthalpy -1117 kJ/mol (monoclinic, 298 K).", "Measured: volume 16.00 Å³/atom (diffraction).", "Measured: volume 15.81 Å³/atom (diffraction)."], "structure": {"cell": {"a": 8.48, "b": 8.077, "c": 6.4, "beta": 96.81}, "sites": [["Na", "4e", 0.0464, 0.1967, 0.1236], ["Na", "4e", 0.4177, 0.6261, 0.7046], ["S", "4e", 0.2331, 0.5479, 0.2044], ["S", "4e", 0.2883, 0.1047, 0.4753], ["O", "4e", 0.1182, 0.0372, 0.824], ["O", "4e", 0.1634, 0.7041, 0.1163], ["O", "4e", 0.3834, 0.5857, 0.3394]], "relaxed_in": "r²SCAN", "before_relaxation": {"source": "a measured one from the Crystallography Open Database", "space_group": "P2_1/c", "cell": {"a": 8.513, "b": 8.158, "c": 6.425, "beta": 97.08}, "sites": [["Na", "4e", 0.0452, 0.1958, 0.1226], ["Na", "4e", 0.4129, 0.622, 0.7028], ["S", "4e", 0.2344, 0.5467, 0.2045], ["S", "4e", 0.2877, 0.1066, 0.4802], ["O", "4e", 0.1214, 0.0308, 0.8257], ["O", "4e", 0.1637, 0.6991, 0.1146], ["O", "4e", 0.3836, 0.586, 0.3371]]}}, "notes_on_the_results": {"notes": ["Through its 5 O, Na1 shares edges with 3 Na and 1 S, and corners with 4 Na (Na–O–Na 120 to 129°) and 3 S. Through its 4 O, Na2 shares edges with 1 Na and 1 S, and corners with 6 Na (Na–O–Na 102 to 121°) and 2 S. Through its 3 O, S1 shares edges with 2 Na, and corners with 5 Na.", "Another structure of this formula, in space group Pna2_1, lies 3 meV per atom above the crystal, which counts as a tie, and its volume is about 2% larger.", "The relaxed crystal is itself among the listed phases, one from the Materials Project, and the Materials Project or the COD lists a sample in its space group.", "No moments survive from a start with parallel spins.", "The band gap is indirect, from the zone-boundary point k = (0.5, 0.5, −0.5) to Γ. The least direct gap lies at the zone-boundary point k = (0.5, 0, 0). Here k is in the reciprocal axes of the conventional cell."]}, "run_times": {"relaxation_and_ground_state": ["The learned potential PET-MAD, first guess at the structure, which DFT may not use (28 atoms): 15 s on 4 vCPUs (AMD EPYC).", "r²SCAN single point, 2 runs (28 atoms): 11 s (90 k-points) and 12 s (24 k-points, spin-polarised) on 16 vCPUs (AMD EPYC).", "r²SCAN relaxation (28 atoms, 24 k-points, 6 steps): 13 s on 16 vCPUs (AMD EPYC).", "r²SCAN single point with band energies, 3 runs (28 atoms, 24 k-points): from 9 s (bands at 20 k-points) to 16 s (bands at 74 k-points) on 16 vCPUs (AMD EPYC), summing to 36 s.", "Together these used 20 vCPU-minutes."]}}